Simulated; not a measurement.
{"formula": "TlInS2", "space_group": "R-3m", "property": "electric field gradients and quadrupole couplings", "method": {"name": "r²SCAN", "program": "dft", "known_error": "In our tests on 74 crystals, 83 quadrupole couplings of various elements lay typically 10% from the measured ones, and within 25% four times in five, though small ones can be far off."}, "notes": ["The gradients are for atoms at rest. Vzz is the tensor's principal value of largest size. A coupling is the size of eQVzz/h, for the isotope's tabulated quadrupole moment Q (Stone, IAEA, INDC(NDS)-0833, 2021).", "Spin–orbit coupling is left out, which can move the gradients at and beside Tl and In. In our tests it moved some heavy elements' by next to nothing, and Bi's in Bi₂Se₃ by over half.", "We haven't compared a gradient at Tl with measurement, so the known error doesn't cover it.", "The remaining notes are on the crystal's structure and ground state.", "The measured crystal that matches it was made under high pressure, and may be only metastable at normal pressure."], "caution": "The crystal's structure or ground state is in some doubt; see the notes after the results.", "values": {"sites": {"Tl": {"Vzz_1e21_V_per_m2": -9.24, "asymmetry": 0.0}, "In": {"Vzz_1e21_V_per_m2": 1.92, "asymmetry": 0.0, "Vzz_axis": "along c", "isotope": "115In", "quadrupole_coupling_size_MHz": 35.8, "highest_NQR_line_MHz": 5.97}, "S": {"Vzz_1e21_V_per_m2": -0.99, "asymmetry": 0.0, "isotope": "33S", "quadrupole_coupling_size_MHz": 1.67, "highest_NQR_line_MHz": 0.833}}}, "structure": {"cell": {"a": 3.871, "c": 22.428}, "sites": [["Tl", "3a", 0, 0, 0], ["In", "3b", 0, 0, 0.5], ["S", "6c", 0, 0, 0.2307]], "relaxed_in": "r²SCAN", "starting_structure": "a measured one from the Crystallography Open Database"}, "ground_state": {"method": "r²SCAN", "program": "dft", "energy_above_hull_meV_per_atom": 0, "magnetic_order": "none"}, "notes_on_the_results": {"notes": ["By Löwdin's projections, In's p orbital along the axis of Vzz holds 0.51 electrons, and the two across it 0.51 each on average. These counts move charge from anions to cations, so they compare only between sites with like neighbours, and to about 0.03 electron. In our tests an imbalance of under 0.2 electron followed the gradient poorly.", "The remaining notes are on the crystal's structure and ground state.", "Without spin–orbit coupling, a narrow gap in r²SCAN of a compound of Sb, Te, Hg or Tl can be too wide as well as too narrow."]}, "run_times": {"this_property": ["r²SCAN single point with electric field gradients (4 atoms, 400 k-points): 4 s on 4 vCPUs (AMD EPYC).", "r²SCAN single point (4 atoms, 400 k-points): 5 s on 4 vCPUs (AMD EPYC).", "Together these used 36 vCPU-seconds."]}}